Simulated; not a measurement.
{"formula": "BiNiO3", "space_group": "P-1", "property": "infrared spectrum", "method": {"name": "r²SCAN+U (U = 2.4 eV on Ni), from the harmonic vibrations at Γ and the Born charges, with those charges from Berry phases, and with the electronic permittivity in PBEsol+U (U = 6.2 eV on Ni)", "program": "dft", "known_error": "In our tests of r²SCAN on 200 measured infrared and Raman lines of 41 crystals, half of the frequencies were within 1.6% and nine in ten within 7%, soft ones worst, but no intensity was compared with a measurement; none of those tests was on a magnet."}, "notes": ["By symmetry, the optical modes are 24Ag, seen in Raman spectra alone; and 33Au, seen in infrared spectra alone.", "The lines are at their harmonic, transverse frequencies. Stability away from Γ wasn't calculated. Intensities are areas, averaged over directions and for a mole of the formula as it's written. A relative one has the largest as 100, and is null where symmetry forbids the line. Only the main shares of the kinetic energy are given. A line with no motion named may still stretch bonds.", "The values leave out spin–orbit coupling.", "The remaining notes are on the crystal's structure and ground state.", "The measured crystal that matches it was made under high pressure, and may be only metastable at normal pressure.", "In our tests on oxides of divalent Mn or Ni, the gap in r²SCAN with a U was mostly too narrow, by up to 1.8 eV.", "r²SCAN+U can choose the wrong magnetic order, or give one to a crystal that really has none."], "caution": "Some of these results are doubtful; see the notes after them.", "values": {"infrared_active_lines": 33, "strongest_line_cm-1": 381, "its_intensity_km_per_mol": 317, "total_intensity_km_per_mol": 3581, "highest_polar_longitudinal_frequency_cm-1": 576, "lines": [{"frequency_cm-1": 73, "symmetry": "Au", "relative_intensity": 2, "raman_active": false, "kinetic_energy": "Bi 91%"}, {"frequency_cm-1": 78, "symmetry": "Ag", "relative_intensity": null, "raman_active": true, "kinetic_energy": "Bi 98%"}, {"frequency_cm-1": 86, "symmetry": "Ag", "relative_intensity": null, "raman_active": true, "kinetic_energy": "Bi 98%"}, {"frequency_cm-1": 90, "symmetry": "Au", "relative_intensity": 16, "raman_active": false, "kinetic_energy": "Bi 68%, Ni 23%"}, {"frequency_cm-1": 102, "symmetry": "Au", "relative_intensity": 4, "raman_active": false, "kinetic_energy": "Bi 75%, Ni 17%"}, {"frequency_cm-1": 110, "symmetry": "Ag", "relative_intensity": null, "raman_active": true, "kinetic_energy": "Bi 93%"}, {"frequency_cm-1": 131, "symmetry": "Au", "relative_intensity": 88, "raman_active": false, "kinetic_energy": "Ni 37%, O 34%, Bi 29%"}, {"frequency_cm-1": 134, "symmetry": "Ag", "relative_intensity": null, "raman_active": true, "kinetic_energy": "Bi 89%"}, {"frequency_cm-1": 140, "symmetry": "Au", "relative_intensity": 13, "raman_active": false, "kinetic_energy": "Ni 78%"}, {"frequency_cm-1": 141, "symmetry": "Ag", "relative_intensity": null, "raman_active": true, "kinetic_energy": "Bi 93%"}, {"frequency_cm-1": 150, "symmetry": "Ag", "relative_intensity": null, "raman_active": true, "kinetic_energy": "Bi 94%"}, {"frequency_cm-1": 165, "symmetry": "Au", "relative_intensity": 3, "raman_active": false, "kinetic_energy": "Ni 78%"}, {"frequency_cm-1": 170, "symmetry": "Au", "relative_intensity": 48, "raman_active": false, "kinetic_energy": "Ni 51%, O 26%, Bi 23%"}, {"frequency_cm-1": 180, "symmetry": "Au", "relative_intensity": 11, "raman_active": false, "kinetic_energy": "Ni 67%, O 20%"}, {"frequency_cm-1": 185, "symmetry": "Au", "relative_intensity": 5, "raman_active": false, "kinetic_energy": "Ni 82%"}, {"frequency_cm-1": 192, "symmetry": "Au", "relative_intensity": 26, "raman_active": false, "kinetic_energy": "Ni 77%, O 17%"}, {"frequency_cm-1": 220, "symmetry": "Au", "relative_intensity": 1, "raman_active": false, "kinetic_energy": "Ni 86%"}, {"frequency_cm-1": 235, "symmetry": "Au", "relative_intensity": 22, "raman_active": false, "kinetic_energy": "Ni 88%"}, {"frequency_cm-1": 242, "symmetry": "Au", "relative_intensity": 51, "raman_active": false, "kinetic_energy": "O 62%, Ni 38%"}, {"frequency_cm-1": 255, "symmetry": "Ag", "relative_intensity": null, "raman_active": true, "kinetic_energy": "O 98%"}, {"frequency_cm-1": 261, "symmetry": "Au", "relative_intensity": 4, "raman_active": false, "kinetic_energy": "Ni 62%, O 26%"}, {"frequency_cm-1": 262, "symmetry": "Au", "relative_intensity": 9, "raman_active": false, "kinetic_energy": "Ni 65%, O 31%"}, {"frequency_cm-1": 277, "symmetry": "Au", "relative_intensity": 55, "raman_active": false, "kinetic_energy": "Ni 65%, O 28%"}, {"frequency_cm-1": 283, "symmetry": "Ag", "relative_intensity": null, "raman_active": true, "kinetic_energy": "O 95%"}, {"frequency_cm-1": 290, "symmetry": "Au", "relative_intensity": 72, "raman_active": false, "kinetic_energy": "Ni 55%, O 39%"}, {"frequency_cm-1": 301, "symmetry": "Au", "relative_intensity": 17, "raman_active": false, "kinetic_energy": "O 47%, Ni 46%"}, {"frequency_cm-1": 302, "symmetry": "Ag", "relative_intensity": null, "raman_active": true, "kinetic_energy": "O 99%", "motion": "stretches Ni–O and Bi–O"}, {"frequency_cm-1": 305, "symmetry": "Ag", "relative_intensity": null, "raman_active": true, "kinetic_energy": "O 96%", "motion": "stretches Ni–O and Bi–O"}, {"frequency_cm-1": 321, "symmetry": "Au", "relative_intensity": 40, "raman_active": false, "kinetic_energy": "O 88%", "motion": "stretches Bi–O"}, {"frequency_cm-1": 328, "symmetry": "Au", "relative_intensity": 92, "raman_active": false, "kinetic_energy": "O 73%, Ni 21%", "motion": "stretches Ni–O"}, {"frequency_cm-1": 328, "symmetry": "Ag", "relative_intensity": null, "raman_active": true, "kinetic_energy": "O 100%"}, {"frequency_cm-1": 339, "symmetry": "Ag", "relative_intensity": null, "raman_active": true, "kinetic_energy": "O 96%", "motion": "stretches Ni–O and Bi–O"}, {"frequency_cm-1": 348, "symmetry": "Ag", "relative_intensity": null, "raman_active": true, "kinetic_energy": "O 97%", "motion": "stretches Bi–O and Ni–O"}, {"frequency_cm-1": 358, "symmetry": "Au", "relative_intensity": 21, "raman_active": false, "kinetic_energy": "O 84%", "motion": "stretches Ni–O"}, {"frequency_cm-1": 369, "symmetry": "Au", "relative_intensity": 38, "raman_active": false, "kinetic_energy": "O 85%", "motion": "stretches Ni–O"}, {"frequency_cm-1": 372, "symmetry": "Ag", "relative_intensity": null, "raman_active": true, "kinetic_energy": "O 99%", "motion": "stretches Bi–O"}, {"frequency_cm-1": 380, "symmetry": "Ag", "relative_intensity": null, "raman_active": true, "kinetic_energy": "O 100%", "motion": "stretches Ni–O"}, {"frequency_cm-1": 381, "symmetry": "Au", "relative_intensity": 100, "raman_active": false, "kinetic_energy": "O 87%", "motion": "stretches Ni–O"}, {"frequency_cm-1": 387, "symmetry": "Ag", "relative_intensity": null, "raman_active": true, "kinetic_energy": "O 100%", "motion": "stretches Ni–O"}, {"frequency_cm-1": 405, "symmetry": "Au", "relative_intensity": 90, "raman_active": false, "kinetic_energy": "O 88%", "motion": "stretches Ni–O and Bi–O"}, {"frequency_cm-1": 418, "symmetry": "Ag", "relative_intensity": null, "raman_active": true, "kinetic_energy": "O 99%", "motion": "stretches Bi–O"}, {"frequency_cm-1": 422, "symmetry": "Au", "relative_intensity": 63, "raman_active": false, "kinetic_energy": "O 86%", "motion": "stretches Ni–O"}, {"frequency_cm-1": 438, "symmetry": "Au", "relative_intensity": 88, "raman_active": false, "kinetic_energy": "O 86%", "motion": "stretches Ni–O"}, {"frequency_cm-1": 443, "symmetry": "Ag", "relative_intensity": null, "raman_active": true, "kinetic_energy": "O 99%", "motion": "stretches Bi–O and Ni–O"}, {"frequency_cm-1": 454, "symmetry": "Au", "relative_intensity": 20, "raman_active": false, "kinetic_energy": "O 92%", "motion": "stretches Ni–O"}, {"frequency_cm-1": 473, "symmetry": "Au", "relative_intensity": 7, "raman_active": false, "kinetic_energy": "O 96%", "motion": "stretches Ni–O and Bi–O"}, {"frequency_cm-1": 488, "symmetry": "Ag", "relative_intensity": null, "raman_active": true, "kinetic_energy": "O 98%", "motion": "stretches Bi–O and Ni–O"}, {"frequency_cm-1": 496, "symmetry": "Ag", "relative_intensity": null, "raman_active": true, "kinetic_energy": "O 97%", "motion": "stretches Bi–O"}, {"frequency_cm-1": 500, "symmetry": "Au", "relative_intensity": 15, "raman_active": false, "kinetic_energy": "O 96%", "motion": "stretches Ni–O and Bi–O"}, {"frequency_cm-1": 514, "symmetry": "Ag", "relative_intensity": null, "raman_active": true, "kinetic_energy": "O 100%", "motion": "stretches Bi–O and Ni–O"}, {"frequency_cm-1": 515, "symmetry": "Au", "relative_intensity": 72, "raman_active": false, "kinetic_energy": "O 96%", "motion": "stretches Bi–O"}, {"frequency_cm-1": 524, "symmetry": "Au", "relative_intensity": 8, "raman_active": false, "kinetic_energy": "O 97%", "motion": "stretches Ni–O and Bi–O"}, {"frequency_cm-1": 530, "symmetry": "Ag", "relative_intensity": null, "raman_active": true, "kinetic_energy": "O 98%", "motion": "stretches Bi–O"}, {"frequency_cm-1": 539, "symmetry": "Ag", "relative_intensity": null, "raman_active": true, "kinetic_energy": "O 98%", "motion": "stretches Bi–O and Ni–O"}, {"frequency_cm-1": 540, "symmetry": "Au", "relative_intensity": 4, "raman_active": false, "kinetic_energy": "O 96%", "motion": "stretches Bi–O and Ni–O"}, {"frequency_cm-1": 557, "symmetry": "Ag", "relative_intensity": null, "raman_active": true, "kinetic_energy": "O 99%", "motion": "stretches Ni–O and Bi–O"}, {"frequency_cm-1": 559, "symmetry": "Au", "relative_intensity": 23, "raman_active": false, "kinetic_energy": "O 98%", "motion": "stretches Bi–O"}]}, "structure": {"cell": {"a": 5.403, "b": 5.666, "c": 7.735, "alpha": 87.88, "beta": 90.05, "gamma": 88.28}, "sites": [["Bi", "2i", 0.0087, 0.445, 0.2311], ["Bi", "2i", 0.4891, 0.9406, 0.2774], ["Ni", "1a", 0, 0, 0], ["Ni", "1b", 0, 0, 0.5], ["Ni", "1e", 0.5, 0.5, 0], ["Ni", "1h", 0.5, 0.5, 0.5], ["O", "2i", 0.1434, 0.965, 0.7494], ["O", "2i", 0.1658, 0.6719, 0.0306], ["O", "2i", 0.2152, 0.7302, 0.4128], ["O", "2i", 0.3169, 0.1658, 0.086], ["O", "2i", 0.3281, 0.1874, 0.4566], ["O", "2i", 0.3933, 0.422, 0.7589]], "relaxed_in": "r²SCAN+U (U = 2.4 eV on Ni)", "starting_structure": "a measured one from the Crystallography Open Database"}, "ground_state": {"method": "r²SCAN+U", "program": "dft", "energy_above_hull_meV_per_atom": 26, "magnetic_order": "ferrimagnetic"}, "notes_on_the_results": {"notes": ["HSE06 gave no electronic permittivity. The response to a field didn't converge with the k-points of our usual mesh, and no finer one was run. So PBEsol stood in for HSE06, with a U of 6.2 eV on Ni. In our tests PBEsol+U's value was 8 to 34% above HSE06's in seven magnets, and 81% in one with a narrow gap, so it doesn't compare well with another crystal's in HSE06.", "The second strongest line, at 328 cm⁻¹, is 92% as strong as the strongest, so a small error could make them change places.", "The Born charges, as means over directions and each element's atoms, are 4.90 for Bi, 1.95 for Ni and −2.28 for O.", "The remaining notes are on the crystal's structure and ground state.", "Its opposed Ni moments are equal, as in an antiferromagnet, and it counts as ferrimagnetic only because no symmetry relates their sites."]}, "run_times": {"this_property": ["r²SCAN+U finite-difference Γ-point phonons with their ground state (20 atoms, 96 k-points, spin-polarised): 48 min on 16 vCPUs (AMD EPYC).", "r²SCAN+U single point with Berry-phase polarisation, 61 runs (20 atoms, 245 k-points, spin-polarised): 3.2 to 11 min each on 16 vCPUs, summing to 4.8 h.", "HSE06 single point (20 atoms, 36 k-points, spin-polarised): 5.5 min on 16 vCPUs (AMD EPYC).", "HSE06 DFPT permittivity and Born charges with their ground state (20 atoms, 36 k-points, spin-polarised): 58 min on 32 vCPUs (Intel Xeon).", "PBEsol+U single point (20 atoms, 36 k-points, spin-polarised): 22 s on 4 vCPUs (AMD EPYC).", "PBEsol+U single point (20 atoms, 168 k-points, spin-polarised): 44 s on 16 vCPUs (AMD EPYC).", "PBEsol+U single point with band energies, 3 runs (20 atoms, 168 k-points, spin-polarised): from 49 s (bands at 30 k-points) to 70 s (bands at 277 k-points) on 16 vCPUs (AMD EPYC), summing to 2.9 min.", "PBEsol+U DFPT permittivity and Born charges with their ground state (20 atoms, 96 k-points, 600-point k-mesh for the field's response in a reduced basis, spin-polarised): 11 min on 32 vCPUs (Intel Xeon).", "Together these used 128 vCPU-hours."]}}